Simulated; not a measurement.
{"series": "Crystals in Pm-3m with 3 Ir and 1 X in the primitive cell (further candidates)", "what_changes": "the element X, and at times its site or the structure's type", "about": "These values are gathered from the members' own records, and the series may have further members that aren't given here. A pair of members is compared in the methods that have both. The methods disagree on it if two put it in opposite orders, each by more than any stated margin, and it's otherwise too close to tell if one is within that margin. Signs are counted likewise. A percentage is null where the mean size is within the margin. Agreement between methods doesn't show that they're right.", "quantities": [{"quantity": "the mean ρλ at 295 K, in 1e-16 Ω m²", "methods_and_checks": ["Plane-wave PAW DFT, on perfect crystals, each at its functional's own 0 K lattice."], "members": [{"member": "ScIr3 (space group Pm-3m)", "note": "In HSE06 the program warned of a possible lower state, with a gap or unpaired spins, though true metals can get that warning too. A search of the primitive cell found none.", "r²SCAN": 6.28, "PBEsol": 6.01, "RPBE": 6.33, "r²SCAN with spin–orbit coupling": 6.98, "LAK": 6.33, "TASK": 6.42, "HSE06": 7.24}, {"member": "TiIr3 (space group Pm-3m)", "note": "In HSE06 the program warned of a possible lower state, with a gap or unpaired spins, though true metals can get that warning too. A search of the primitive cell found none.", "r²SCAN": 8.04, "PBEsol": 7.65, "RPBE": 7.95, "r²SCAN with spin–orbit coupling": 8.63, "LAK": 8.42, "TASK": 8.01, "HSE06": 9.44}, {"member": "VIr3 (space group Pm-3m)", "note": "In HSE06 the program warned of a possible lower state, with a gap or unpaired spins, though true metals can get that warning too. A search of the primitive cell found one 0.45 meV an atom lower, with moments of up to 0.26 µB. All other HSE06 values here are of the higher state. In HSE06 the lower one's mean ρλ is 11.9e-16 Ω m², or 1.05 times the higher one's. Hybrids tend to overstate metals' magnetism, and no finer mesh was tried, so the real crystal may have no such state.", "r²SCAN": 10.7, "PBEsol": 10.2, "RPBE": 10.7, "r²SCAN with spin–orbit coupling": 11.1, "LAK": 11.1, "TASK": 10.7, "HSE06": 11.3}, {"member": "ZrIr3 (space group Pm-3m)", "note": "In HSE06 the program warned of a possible lower state, with a gap or unpaired spins, though true metals can get that warning too. A search of the primitive cell found none.", "r²SCAN": 8.41, "PBEsol": 7.83, "RPBE": 8.25, "r²SCAN with spin–orbit coupling": 8.83, "LAK": 8.73, "TASK": 8.31, "HSE06": 9.41}, {"member": "HfIr3 (space group Pm-3m)", "note": "In HSE06 the program warned of a possible lower state, with a gap or unpaired spins, though true metals can get that warning too. A search of the primitive cell found none.", "r²SCAN": 8.44, "PBEsol": 7.83, "RPBE": 8.24, "r²SCAN with spin–orbit coupling": 8.99, "LAK": 8.86, "TASK": 8.42, "HSE06": 9.62}, {"member": "TaIr3 (space group Pm-3m)", "r²SCAN": 13.8, "PBEsol": 12.9, "RPBE": 13.6, "r²SCAN with spin–orbit coupling": 14.5, "LAK": 14.6, "TASK": 13.7, "HSE06": 15.2}], "agreement": {"margin": 0.05, "all methods": {"on_each_member's_sign": {"agree": 6, "disagree": 0}, "on_each_pair's_order": {"agree": 13, "disagree": 0, "too_close_to_tell": 2}}, "PBEsol against r²SCAN": {"on_each_member's_sign": {"agree": 6, "disagree": 0}, "on_each_pair's_order": {"agree": 14, "disagree": 0, "too_close_to_tell": 1}, "mean_difference": -0.542, "mean_absolute_difference_as_percent_of_the_mean_size": 5.8, "mean_absolute_difference_in_changes_between_members_as_percent_of_their_mean_size": 8.5}, "RPBE against r²SCAN": {"on_each_member's_sign": {"agree": 6, "disagree": 0}, "on_each_pair's_order": {"agree": 14, "disagree": 0, "too_close_to_tell": 1}, "mean_difference": -0.1, "mean_absolute_difference_as_percent_of_the_mean_size": 1.3, "mean_absolute_difference_in_changes_between_members_as_percent_of_their_mean_size": 4.2}, "r²SCAN with spin–orbit coupling against r²SCAN": {"on_each_member's_sign": {"agree": 6, "disagree": 0}, "on_each_pair's_order": {"agree": 14, "disagree": 0, "too_close_to_tell": 1}, "mean_difference": 0.56, "mean_absolute_difference_as_percent_of_the_mean_size": 6.0, "mean_absolute_difference_in_changes_between_members_as_percent_of_their_mean_size": 5.2}, "LAK against r²SCAN": {"on_each_member's_sign": {"agree": 6, "disagree": 0}, "on_each_pair's_order": {"agree": 14, "disagree": 0, "too_close_to_tell": 1}, "mean_difference": 0.395, "mean_absolute_difference_as_percent_of_the_mean_size": 4.3, "mean_absolute_difference_in_changes_between_members_as_percent_of_their_mean_size": 8.9}, "TASK against r²SCAN": {"on_each_member's_sign": {"agree": 6, "disagree": 0}, "on_each_pair's_order": {"agree": 14, "disagree": 0, "too_close_to_tell": 1}, "mean_difference": -0.0183, "mean_absolute_difference_as_percent_of_the_mean_size": 0.7, "mean_absolute_difference_in_changes_between_members_as_percent_of_their_mean_size": 3.3}, "HSE06 against r²SCAN": {"on_each_member's_sign": {"agree": 6, "disagree": 0}, "on_each_pair's_order": {"agree": 13, "disagree": 0, "too_close_to_tell": 2}, "mean_difference": 1.09, "mean_absolute_difference_as_percent_of_the_mean_size": 11.7, "mean_absolute_difference_in_changes_between_members_as_percent_of_their_mean_size": 12.1}}}, {"quantity": "the bulk's mean phonon-limited resistivity at 295 K, in µΩ cm", "methods_and_checks": ["Plane-wave PAW DFT, on perfect crystals, each at its functional's own 0 K lattice. The linearised Boltzmann equation was solved with harmonic phonons and their couplings from density-functional perturbation theory. It leaves out thermal expansion, anharmonicity, defects, and scattering by other electrons or by spins. A mean resistivity is that of the mean conductivity. A mean free path is the Fermi surface's ρλ over the resistivity, unless it's weighted by the current. This method missed its lab check. At room temperature the main method differed from the measured phonon-limited resistivities of 10 compounds by a factor of 1.6 on average (7 too low). Studies of one compound can differ by 70%. It differed from 16 less certain values, most of which include defects' resistance, by a factor of 1.9 on average (15 too low)."], "members": [{"member": "ScIr3 (space group Pm-3m)", "r²SCAN": 21.3, "PBEsol": 18.4, "RPBE": 23.0, "r²SCAN with spin–orbit coupling": 28.0}, {"member": "TiIr3 (space group Pm-3m)", "r²SCAN": 12.6, "PBEsol": 11.3, "RPBE": 13.5, "r²SCAN with spin–orbit coupling": 14.1}, {"member": "VIr3 (space group Pm-3m)", "r²SCAN": 10.7, "PBEsol": 11.1, "RPBE": 12.6, "r²SCAN with spin–orbit coupling": 12.5}, {"member": "ZrIr3 (space group Pm-3m)", "r²SCAN": 9.12, "PBEsol": 9.74, "RPBE": 11.0, "r²SCAN with spin–orbit coupling": 11.6}, {"member": "HfIr3 (space group Pm-3m)", "r²SCAN": 10.5, "PBEsol": 10.6, "RPBE": 12.5, "r²SCAN with spin–orbit coupling": 13.1}, {"member": "TaIr3 (space group Pm-3m)", "r²SCAN": 7.72, "PBEsol": 7.86, "RPBE": 8.85, "r²SCAN with spin–orbit coupling": 9.26}], "agreement": {"margin": 0.05, "all methods": {"on_each_member's_sign": {"agree": 6, "disagree": 0}, "on_each_pair's_order": {"agree": 14, "disagree": 1}}, "PBEsol against r²SCAN": {"on_each_member's_sign": {"agree": 6, "disagree": 0}, "on_each_pair's_order": {"agree": 15, "disagree": 0}, "mean_difference": -0.49, "mean_absolute_difference_as_percent_of_the_mean_size": 7.6, "mean_absolute_difference_in_changes_between_members_as_percent_of_their_mean_size": 29.0}, "RPBE against r²SCAN": {"on_each_member's_sign": {"agree": 6, "disagree": 0}, "on_each_pair's_order": {"agree": 15, "disagree": 0}, "mean_difference": 1.59, "mean_absolute_difference_as_percent_of_the_mean_size": 13.2, "mean_absolute_difference_in_changes_between_members_as_percent_of_their_mean_size": 10.2}, "r²SCAN with spin–orbit coupling against r²SCAN": {"on_each_member's_sign": {"agree": 6, "disagree": 0}, "on_each_pair's_order": {"agree": 14, "disagree": 1}, "mean_difference": 2.77, "mean_absolute_difference_as_percent_of_the_mean_size": 23.1, "mean_absolute_difference_in_changes_between_members_as_percent_of_their_mean_size": 38.0}}}, {"quantity": "the mean resistivity of a 10 nm square line with diffuse walls at 295 K, in µΩ cm", "methods_and_checks": ["Plane-wave PAW DFT, on perfect crystals, each at its functional's own 0 K lattice. Each film or square line is a flawless single crystal at 295 K, with the bulk's bands, and with walls that are assumed to scatter every electron diffusely. Grain boundaries, liners, surface states and confinement are left out, so the narrowest widths only show that model's limit. It's solved in the relaxation-time approximation, in which each state takes the transport time of the nearest patch of the Fermi surface in the bulk's full Boltzmann solution for scattering by phonons. A mean is over 192 evenly spread orientations, as for long grains in series. This model passed its lab check on elemental metals' films. With diffuse faces the main method differed from 16 measured rises in resistivity of thin single-crystal films, of 6 elemental metals and nearly all from one laboratory, by 39% on average (12 too low), where our limit for passing is 50%, and gave about half of the one magnet's. It differed from 12 less certain values by a factor of 1.5 on average. An earlier study of this model missed a stricter limit on more films. Lines are unchecked. No compound has a firm check."], "members": [{"member": "ScIr3 (space group Pm-3m)", "r²SCAN": 27.7, "PBEsol": 24.6, "RPBE": 29.5, "r²SCAN with spin–orbit coupling": 35.0}, {"member": "TiIr3 (space group Pm-3m)", "r²SCAN": 20.7, "PBEsol": 19.0, "RPBE": 21.5, "r²SCAN with spin–orbit coupling": 22.7}, {"member": "VIr3 (space group Pm-3m)", "r²SCAN": 21.5, "PBEsol": 21.3, "RPBE": 23.3, "r²SCAN with spin–orbit coupling": 23.5}, {"member": "ZrIr3 (space group Pm-3m)", "r²SCAN": 17.8, "PBEsol": 18.0, "RPBE": 19.7, "r²SCAN with spin–orbit coupling": 20.7}, {"member": "HfIr3 (space group Pm-3m)", "r²SCAN": 19.2, "PBEsol": 18.9, "RPBE": 21.1, "r²SCAN with spin–orbit coupling": 22.3}, {"member": "TaIr3 (space group Pm-3m)", "r²SCAN": 21.6, "PBEsol": 20.8, "RPBE": 22.5, "r²SCAN with spin–orbit coupling": 23.5}], "agreement": {"margin": 0.2, "all methods": {"on_each_member's_sign": {"agree": 6, "disagree": 0}, "on_each_pair's_order": {"agree": 13, "disagree": 0, "too_close_to_tell": 2}}, "PBEsol against r²SCAN": {"on_each_member's_sign": {"agree": 6, "disagree": 0}, "on_each_pair's_order": {"agree": 13, "disagree": 0, "too_close_to_tell": 2}, "mean_difference": -0.983, "mean_absolute_difference_as_percent_of_the_mean_size": 4.9, "mean_absolute_difference_in_changes_between_members_as_percent_of_their_mean_size": 37.4}, "RPBE against r²SCAN": {"on_each_member's_sign": {"agree": 6, "disagree": 0}, "on_each_pair's_order": {"agree": 14, "disagree": 0, "too_close_to_tell": 1}, "mean_difference": 1.52, "mean_absolute_difference_as_percent_of_the_mean_size": 7.1, "mean_absolute_difference_in_changes_between_members_as_percent_of_their_mean_size": 14.8}, "r²SCAN with spin–orbit coupling against r²SCAN": {"on_each_member's_sign": {"agree": 6, "disagree": 0}, "on_each_pair's_order": {"agree": 14, "disagree": 0, "too_close_to_tell": 1}, "mean_difference": 3.2, "mean_absolute_difference_as_percent_of_the_mean_size": 14.9, "mean_absolute_difference_in_changes_between_members_as_percent_of_their_mean_size": 54.3}}}]}